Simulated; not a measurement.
{"title": "CH₃• taking H from (*C)₃CH, on diamond(111), with one H on each top C atom", "sort": "abstraction by a radical", "process": "chemical etching, by neutral molecules or atoms in a vacuum, with no ions, light or solvent", "equation": "(*C)₃CH + CH₃(g) → (*C)₃C• + CH₄(g)", "notation": "A star marks an atom that is bound to the rest of the solid, a dot a dangling bond, and (g) one molecule or atom in the gas.", "surface": "diamond(111), with one H on each top C atom.", "molecules": ["CH₃, methyl radical"], "series": [{"series": "A radical takes an atom from the surface (the surface: diamond(111), with one H on each top C atom; the site: 1; the bond: to H; the atom's end groups: H; the atom's bonds to the solid: 3)", "what_changes": "the etchant", "here": "CH₃"}, {"series": "A radical takes an atom from the surface (the etchant: CH₃; the atom's end groups: H; the atom's bonds to the solid: 3; the kind of bond: an end group's)", "what_changes": "the surface and its site", "here": "diamond(111), with one H on each top C atom; site 1; (*C)₃CH; bond to H"}], "method": {"slab": "The slab was cut from the bulk crystal, with 3 bilayers and an H-capped back. The lowest bilayer and its H are held. For this record DFT relaxed all but the 48 held atoms of the slab's 128 (C₉₆H₃₂), in a periodic cell of 10.06 by 10.06 Å at 120° (0.88 nm²) that is 22.5 Å high. The cell's sides and the held atoms' places were set beforehand, with our DFT code, another plane-wave PAW code.", "dft": "Plane-wave PAW DFT in VASP 6.6.1, with a cutoff of 500 eV, a 2×2 mesh of k-points shifted from Γ by 0.5 and 0.5 of a step, Gaussian smearing of 0.01 eV and a dipole correction. Each gas is one molecule in a box, at the same cutoff. The PAW datasets are VASP's C_GW_new and H_GW, whose projectors are applied in real space on slabs. Structures were converged on r²SCAN+rVV10's own forces, to 0.03 eV/Å unless a doubt says otherwise, by our optimiser, in which a learned potential only chooses the next point. Each energy is then a single point from a fresh start, with its total moment held at a whole number. Where a closed shell on a slab had orbitals that polarise easily, or a narrow gap, a start with opposed moments was tried too, and a triplet if that won, if the gap was narrow or, in r²SCAN+rVV10, if one atom had filled and empty levels close together. A molecule with a small gap was tried at other total moments. Other methods began from r²SCAN+rVV10's moments, and on a slab kept an open shell's total. The lowest state is given, and that search can miss a lower one. The values in HSE06-D3(BJ), rev-vdW-DF2 and RPBE are such single points on r²SCAN+rVV10's structures, and not those methods' own minima or saddles. RPBE has no dispersion term, so can put a state that dispersion binds, as it does a large adsorbed molecule, far too high. Short launches in RPBE start each run, seed its spins, and print the charges of r²SCAN+rVV10's orbitals, which they then hold still. Their energies and forces, of which VASP can warn, aren't used. HSE06's exact exchange is on VASP's coarser grid (PRECFOCK = Fast), which by an estimate puts about 1% of such cases off by 0.02 to 0.05 eV, or over 10% of a small value.", "search": "Paths were searched with the potential PET-MAD (PET-MAD-S 1.6, learned from r²SCAN without spin), with D3(BJ) added. From 1 choice of reacting atoms it relaxed 80 poses with the bonds half made, tried to climb from 6 of them to saddles, and drove the bonds from 10 other starts, and found 10 paths, repeats included. 2 of the lowest paths were then tried in DFT. The record gives one that runs downhill from the gas if there is one, and otherwise the lowest, preferring those without side reactions. Each saddle has a negative curvature in DFT, and was followed down on both sides. A lower path, or another reaction altogether, may exist. Any barrier between the gas and the path's start wasn't searched for in DFT. Beside those counts, a second search from 25 new starts, with another learned potential, offered DFT one further path. The lowest product was also sought by a second search, from new starts.", "clusters": "A value “on a cluster” is the slab's in HSE06-D3(BJ), plus the named method's less HSE06-D3(BJ)'s on C5H13, which is cut from each structure around the reacting atoms, with H on its 9 cut bonds. A gas is its own cluster. Those runs are PySCF's, all-electron and scalar-relativistic (X2C), with density fitting and no counterpoise correction. The functionals are in x2c-TZVPPall with added diffuse functions, and the VV10 and rVV10 terms are evaluated on densities that were converged without them. CCSD(T) is on restricted Hartree–Fock orbitals in x2c-TZVPPall, with a frozen core, and without the empty natural orbitals that MP2 and HSE06 hardly fill. MP2 adds those orbitals and the step to x2c-QZVPPall with diffuse functions, without extrapolating. Whatever the cluster leaves out, such as most of a molecule's binding by dispersion, stays the hybrid's. As a test of the cut, the change from r²SCAN+rVV10 to HSE06-D3(BJ) in the barrier differs by 0.01 eV between cluster and slab, or 3% of that value. In six steps of deposition, ωB97M-V's values on a cluster lay a mean 0.07 eV (6%) from its values on the whole slab in our DFT code, mostly binding more, and 0.19 eV (25%) for one adsorption.", "zero_point_terms": "They are harmonic, from the vibrations of 9 atoms at and around the reacting bonds, with all the others held. DFT's are from central differences of 0.03 Å, which soften the turning of an X–H, so that a free H₂'s or HF's reads up to about 200i cm⁻¹. "}, "known_errors": ["For five abstractions of H from silanes and germane by H or Br atoms in the gas, whose measured activation energies are 0.03 to 0.22 eV, r²SCAN+rVV10 and HSE06-D3(BJ) gave no barrier, and CCSD(T) on r²SCAN+rVV10's paths was 67% too low, so all missed our mark. These checks, and any counts of repeated searches, are from calculations in our DFT code, another code. The quickest 26 of 28 steps that were searched afresh in both codes had the same sort of outcome, though in one a search found only a part of the path. Their r²SCAN+rVV10 barriers and other energies differed by a mean 0.018 eV (under 2%), and by at most 0.05 eV but for two reaction energies (0.13 and 0.28 eV), whose searches probably found different products. The other 2 weren't compared.", "In a random 44 steps with a whole barrier, a harder search from another seed moved that by a mean 0.04 eV (3%), and lowered no highest saddle by over 0.05 eV, but in two it found only a barrier 0.3 or 0.5 eV (5 or 48%) higher. Of eight with a partial or stray path, it lowered one by 1.05 eV (75% of those barriers' mean). Of 11 with no barrier, it gave a saddle in one. ", "Energies are electronic ones, extrapolated to no smearing, with no zero-point, thermal or entropy terms and no spin–orbit coupling. They hold for this slab and coverage, and the slab's size wasn't varied for this case."], "doubts": ["Semilocal DFT spreads an unpaired electron too widely, which usually lowers a radical's barriers, and can remove them."], "reacting_bonds": {"mechanism_searched": "The radical takes H from C, and leaves with it.", "site_and_mechanism": "directly", "bonds_to_form": ["C129–H113"], "bonds_to_break": ["C81–H113"]}, "outcome": "One saddle was found on the path.", "values": [{"quantity": "barrier", "definition": "The energy of the saddle less that of the path's start.", "eV": {"r²SCAN+rVV10": 0.35, "CCSD(T) on a cluster": 0.57, "HSE06-D3(BJ)": 0.38, "rev-vdW-DF2": 0.23, "RPBE": 0.46, "ωB97M-V on a cluster": 0.54}, "agreement": "The slab's 3 methods with dispersion span 0.15 eV, or 43% of r²SCAN+rVV10's value.", "zero_point_term_to_add_eV": {"r²SCAN+rVV10": -0.08}}, {"quantity": "saddle's energy from the gas", "definition": "The energy of the saddle less that of the reactants apart. It's negative where the saddle lies below the gas's level.", "eV": {"r²SCAN+rVV10": 0.23, "CCSD(T) on a cluster": 0.47, "HSE06-D3(BJ)": 0.26, "rev-vdW-DF2": 0.1, "RPBE": 0.48, "ωB97M-V on a cluster": 0.43}, "agreement": "The slab's 3 methods with dispersion agree on the sign, and span 0.16 eV, or 70% of r²SCAN+rVV10's value. RPBE, without dispersion, has the same sign as r²SCAN+rVV10.", "zero_point_term_to_add_eV": {"r²SCAN+rVV10": -0.05}}, {"quantity": "reverse barrier", "definition": "The energy of the saddle less that of the path's end.", "eV": {"r²SCAN+rVV10": 0.66, "CCSD(T) on a cluster": 0.78, "HSE06-D3(BJ)": 0.7, "rev-vdW-DF2": 0.58, "RPBE": 0.88, "ωB97M-V on a cluster": 0.8}, "agreement": "The slab's 3 methods with dispersion span 0.12 eV, or 18% of r²SCAN+rVV10's value.", "zero_point_term_to_add_eV": {"r²SCAN+rVV10": -0.13}}, {"quantity": "adsorption energy", "definition": "The energy of the path's start less that of the reactants apart. It's negative where the gas binds, before it reacts. Only places near the reacting sites were searched.", "eV": {"r²SCAN+rVV10": -0.12, "CCSD(T) on a cluster": -0.11, "HSE06-D3(BJ)": -0.12, "rev-vdW-DF2": -0.13, "RPBE": 0.02, "ωB97M-V on a cluster": -0.11}, "agreement": "The slab's 3 methods with dispersion agree on the sign, and span 0.01 eV, or 8% of r²SCAN+rVV10's value.", "zero_point_term_to_add_eV": {"r²SCAN+rVV10": 0.03}}, {"quantity": "reaction energy", "definition": "The energy of the products apart less that of the reactants apart. It's negative where the step releases energy. The surface after was relaxed from this path's end, and may not be in its lowest form.", "eV": {"r²SCAN+rVV10": -0.28, "CCSD(T) on a cluster": -0.16, "HSE06-D3(BJ)": -0.29, "rev-vdW-DF2": -0.33, "RPBE": -0.44, "ωB97M-V on a cluster": -0.23}, "agreement": "The slab's 3 methods with dispersion agree on the sign, and span 0.05 eV, or 18% of r²SCAN+rVV10's value. RPBE, without dispersion, has the same sign as r²SCAN+rVV10.", "zero_point_term_to_add_eV": {"r²SCAN+rVV10": 0.06}}, {"quantity": "reaction energy before anything leaves", "definition": "The energy of the path's end less that of the reactants apart.", "eV": {"r²SCAN+rVV10": -0.43, "CCSD(T) on a cluster": -0.31, "HSE06-D3(BJ)": -0.45, "rev-vdW-DF2": -0.48, "RPBE": -0.39, "ωB97M-V on a cluster": -0.37}, "agreement": "The slab's 3 methods with dispersion agree on the sign, and span 0.05 eV, or 12% of r²SCAN+rVV10's value. RPBE, without dispersion, has the same sign as r²SCAN+rVV10.", "zero_point_term_to_add_eV": {"r²SCAN+rVV10": 0.08}}, {"quantity": "desorption energy of what leaves", "definition": "The energy of the products apart less that of the path's end. It includes the surface's relaxation afterwards, and no barrier to it was searched for.", "eV": {"r²SCAN+rVV10": 0.15, "CCSD(T) on a cluster": 0.14, "HSE06-D3(BJ)": 0.16, "rev-vdW-DF2": 0.14, "RPBE": -0.04, "ωB97M-V on a cluster": 0.14}, "agreement": "The slab's 3 methods with dispersion agree on the sign, and span 0.02 eV, or 13% of r²SCAN+rVV10's value. RPBE, without dispersion, has the opposite sign to r²SCAN+rVV10.", "zero_point_term_to_add_eV": {"r²SCAN+rVV10": -0.02}}], "rate_constants": {"about": "log₁₀ of rates in s⁻¹ over one saddle at one site, by harmonic transition-state theory. Each takes its method's energies, and r²SCAN+rVV10's quantum vibrations of the atoms that the zero-point terms cover, with those under 50 cm⁻¹ raised to that. The spread is that of the methods with dispersion. It isn't the whole error, since tunnelling, other paths, anharmonic motion and the other atoms' entropy are left out. None is given where a barrier is too low for the theory, or from a molecule that the method binds by under 3kT. They haven't been checked against measurements, and aren't rates of growth or etching.", "tables": [{"of": "From the gas over the saddle. It's for a free site and an ideal gas at 1 Torr, and holds while adsorbed molecules mostly desorb again. None is given where they would mostly fill the site.", "rates": [{"celsius": 25, "log10_per_second": {"r²SCAN+rVV10": 0.5, "CCSD(T) on a cluster": -3.5, "HSE06-D3(BJ)": 0.0, "rev-vdW-DF2": 2.6, "RPBE": -3.8, "ωB97M-V on a cluster": -2.9}, "spread_in_decades": 6.1}, {"celsius": 250, "log10_per_second": {"r²SCAN+rVV10": 1.9, "CCSD(T) on a cluster": -0.4, "HSE06-D3(BJ)": 1.7, "rev-vdW-DF2": 3.1, "RPBE": -0.5, "ωB97M-V on a cluster": 0.0}, "spread_in_decades": 3.5}, {"celsius": 600, "log10_per_second": {"r²SCAN+rVV10": 2.9, "CCSD(T) on a cluster": 1.5, "HSE06-D3(BJ)": 2.7, "rev-vdW-DF2": 3.6, "RPBE": 1.4, "ωB97M-V on a cluster": 1.7}, "spread_in_decades": 2.1}]}, {"of": "From the path's start over the saddle. The molecule can desorb instead, so this doesn't rank gases by how readily they react.", "rates": [{"celsius": 25, "log10_per_second": {"r²SCAN+rVV10": 7.3, "CCSD(T) on a cluster": null, "HSE06-D3(BJ)": 6.7, "rev-vdW-DF2": 9.3, "RPBE": null, "ωB97M-V on a cluster": 4.0}}]}, {"of": "Backwards from the path's end over the saddle. The molecule can desorb instead, so this doesn't rank gases by how readily they react.", "rates": [{"celsius": 25, "log10_per_second": {"r²SCAN+rVV10": 2.7, "CCSD(T) on a cluster": 0.7, "HSE06-D3(BJ)": 1.9, "rev-vdW-DF2": 4.0, "RPBE": null, "ωB97M-V on a cluster": 0.3}, "spread_in_decades": 3.7}, {"celsius": 250, "log10_per_second": {"r²SCAN+rVV10": null, "CCSD(T) on a cluster": null, "HSE06-D3(BJ)": 6.0, "rev-vdW-DF2": null, "RPBE": null, "ωB97M-V on a cluster": null}}]}]}, "notes": ["A separate search over sites and conformers found no product of this equation alone that lies more than 0.05 eV below this path's.", "In the potential, 10 of the 10 paths that were found reached the product with no saddle."], "states": {"about": "All of these are r²SCAN+rVV10's, unless a key names another method. An atom's number is its place in the cell, and a bonded neighbour is any atom within about 1.3 times the sum of the covalent radii, which at a saddle can be a mere contact. Energies count from the surface before the step, with any arriving gas far away. An imaginary wavenumber is from DFT's curvature along a direction that the optimiser's model gave, so its size is roughly a lower limit. Stiff vibrations are the harmonic ones above 1300 cm⁻¹, of the atoms around the reacting bonds alone. An atom's moment is that within its Voronoi cell. A slab's gap and edges are those of the whole thin slab at its k-points, surface states and underside included, so they aren't the material's own. Those points omit Γ, so they can overstate even the slab's gap, and serve only to compare states. Where a molecule has no bound empty level, its LUMO is a state of its box. The dipole is the whole cell's, and is positive where its positive end is on top. Bader's charges are from VASP's smooth valence density, in basins that critic2 found, and in tests lay up to 0.23 e from those of our DFT code (about 6% of Si's, and 10% of H's). ", "in_order": [{"state": "the surface before the step", "is": "a minimum", "lengths_Å": {"C81–H113": 1.11}, "stiff_vibrations_per_cm": [1313, 1314, 2924], "bonded_neighbours_Å": {"C81": "H113 1.11, C80 1.53, C65 1.53, C77 1.53", "H113": "C81 1.11"}, "bader_charges_e": {"C81": 0.02, "H113": -0.03}, "gap_eV": {"r²SCAN+rVV10": 3.38, "HSE06-D3(BJ)": 3.75}, "band_edges_from_the_vacuum_eV": {"r²SCAN+rVV10": {"highest_filled": -3.98, "lowest_empty": -0.59}, "HSE06-D3(BJ)": {"highest_filled": -4.41, "lowest_empty": -0.66}}, "dipole_e_Å": -0.03}, {"state": "the arriving gas", "is": "a molecule of CH₃", "stiff_vibrations_per_cm": [1392, 1396, 3106, 3292, 3296], "bonded_neighbours_Å": {"C129": "H132 1.08, H131 1.08, H130 1.08"}, "bader_charges_e": {"C129": -0.15}, "moments_muB": {"molecule": 1.0, "C129": 0.73}, "homo_lumo_gap_eV": {"r²SCAN+rVV10": 3.83, "HSE06-D3(BJ)": 4.4}}, {"state": "the path's start", "is": "a minimum", "energy_eV": -0.12, "lengths_Å": {"C129–H113": 2.73, "C81–H113": 1.11}, "stiff_vibrations_per_cm": [1318, 1319, 1386, 1390, 2921, 3097, 3280, 3283], "bonded_neighbours_Å": {"C81": "H113 1.11, C77 1.53, C65 1.53, C80 1.53", "H113": "C81 1.11", "C129": "H130 1.08, H131 1.08, H132 1.08"}, "bader_charges_e": {"C81": 0.01, "H113": -0.01, "C129": -0.16, "sum over the atoms from the gas": -0.01}, "moments_muB": {"cell": 1.0, "C129": 0.71}, "gap_eV": {"r²SCAN+rVV10": 1.74, "HSE06-D3(BJ)": 2.35}, "dipole_e_Å": -0.04}, {"state": "the saddle", "is": "a saddle", "energy_eV": 0.23, "lengths_Å": {"C129–H113": 1.44, "C81–H113": 1.31}, "angles_deg": {"C81–H113–C129": 180}, "imaginary_wavenumber_per_cm": 1470, "stiff_vibrations_per_cm": [1357, 1358, 1419, 1421, 3056, 3194, 3195], "bonded_neighbours_Å": {"C81": "H113 1.31, C77 1.52, C65 1.52, C80 1.52", "H113": "C81 1.31", "C129": "H132 1.09, H130 1.09, H131 1.09"}, "bader_charges_e": {"C81": -0.09, "H113": 0.13, "C129": -0.1}, "moments_muB": {"cell": 1.0, "C129": 0.36, "C81": 0.3}, "gap_eV": {"r²SCAN+rVV10": 1.81, "HSE06-D3(BJ)": 2.55}, "dipole_e_Å": -0.11}, {"state": "the path's end", "is": "a minimum", "energy_eV": -0.43, "lengths_Å": {"C129–H113": 1.09, "C81–H113": 2.61}, "bonded_neighbours_Å": {"C81": "C65 1.50, C77 1.50, C80 1.50", "H113": "C129 1.09", "C129": "H131 1.09, H132 1.09, H130 1.09, H113 1.09"}, "bader_charges_e": {"C81": -0.09, "H113": 0.04, "C129": 0.02}, "moments_muB": {"cell": 1.0, "C81": 0.69}, "gap_eV": {"r²SCAN+rVV10": 2.27, "HSE06-D3(BJ)": 3.0}, "dipole_e_Å": -0.1}, {"state": "the surface after the step", "is": "a minimum", "bonded_neighbours_Å": {"C81": "C65 1.50, C80 1.50, C77 1.50"}, "bader_charges_e": {"C81": -0.09}, "moments_muB": {"cell": 1.0, "C81": 0.72}, "gap_eV": {"r²SCAN+rVV10": 2.28, "HSE06-D3(BJ)": 3.02}, "band_edges_from_the_vacuum_eV": {"r²SCAN+rVV10": {"highest_filled": -4.11, "lowest_empty": -1.83}, "HSE06-D3(BJ)": {"highest_filled": -4.52, "lowest_empty": -1.5}}, "dipole_e_Å": -0.09}, {"state": "the leaving gas", "is": "a molecule of CH₄", "lengths_Å": {"C129–H113": 1.09}, "bonded_neighbours_Å": {"H113": "C129 1.09", "C129": "H113 1.09, H131 1.09, H132 1.09, H130 1.09"}, "bader_charges_e": {"H113": 0.01, "C129": 0.11}, "homo_lumo_gap_eV": {"r²SCAN+rVV10": 9.67, "HSE06-D3(BJ)": 10.15}}]}, "structures": {"about": "Positions in Å of the reacting groups and the atoms that hold them, with the vacuum along +z. The minima and saddles are r²SCAN+rVV10's. The slab is periodic in its plane, so two bonded atoms may be printed a cell apart.", "the path's start": "C65 2.52 5.81 11.21; C77 0.00 5.81 11.21; C80 1.26 3.63 11.21; C81 1.26 5.08 11.70; H113 1.26 5.08 12.81; C129 1.44 4.74 15.51; H130 0.65 4.00 15.46; H131 1.23 5.74 15.84; H132 2.45 4.46 15.25", "the saddle": "C65 2.51 5.81 11.22; C77 0.00 5.81 11.22; C80 1.26 3.63 11.22; C81 1.26 5.08 11.67; H113 1.25 5.09 12.98; C129 1.25 5.10 14.42; H130 0.42 4.45 14.70; H131 1.09 6.14 14.69; H132 2.22 4.72 14.71", "the path's end": "C65 2.51 5.81 11.23; C77 0.00 5.81 11.23; C80 1.26 3.63 11.23; C81 1.26 5.08 11.60; H113 1.28 5.12 14.21; C129 1.29 5.12 15.31; H130 0.49 4.47 15.68; H131 1.14 6.13 15.68; H132 2.25 4.74 15.67"}, "run_times": ["search for the step's paths with the learned potential PET-MAD and D3(BJ) (132 atoms): 1,253 s on 16 vCPUs (AMD EPYC).", "starts for a second search with the learned potential PET-MAD and D3(BJ) (132 atoms): 178 s on 8 vCPUs (AMD EPYC).", "searches for saddles and their ends with a learned potential, and not DFT (132 atoms): 13 s on one shared H100.", "single points on a second search's paths with the learned potential PET-MAD and D3(BJ) (132 atoms): 52 s on 4 vCPUs (AMD EPYC).", "search for the lowest product with the learned potential PET-MAD and D3(BJ) (132 atoms): 140 s on 16 vCPUs (AMD EPYC).", "first guesses at the step's saddles with the learned potential PET-MAD and D3(BJ) (132 atoms): 226 s on 16 vCPUs (AMD EPYC).", "relaxations with a learned potential, and not DFT (127 atoms): 11 s on one shared H100.", "checks of the proposed structures with the learned potential PET-MAD and D3(BJ) (132 atoms): 39 s on 8 vCPUs (AMD EPYC).", "single points of a molecule or a capped cluster in HSE06-D3(BJ), ωB97M-V, r²SCAN+rVV10, in a triple-zeta basis, in PySCF, 7 runs (4 to 18 atoms): 12 to 181 s each on 8 vCPUs (AMD EPYC, Intel Xeon).", "CCSD(T) of a molecule or a capped cluster in a triple-zeta basis, with MP2 in a quadruple-zeta one, in PySCF, 4 runs (4 to 14 atoms): 9 to 134 s each on 8 vCPUs (Intel Xeon).", "CCSD(T) of a molecule or a capped cluster in a triple-zeta basis, with MP2 in a quadruple-zeta one, in PySCF, 3 runs (18 atoms): 239 to 378 s each on 16 vCPUs (AMD EPYC)."]}